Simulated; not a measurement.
{"formula": "Hf2Pd2AlBi", "space_group": "I-42d", "property": "refractive index and optical absorption", "method": {"name": "r²SCAN with spin–orbit coupling, by independent particles, with the shift that would give HSE06's gap without the coupling, and without excitons, local fields or phonons", "program": "dft", "known_error": "In our tests it missed 15 measured gaps of compounds of Tl, Pb or Bi by 0.4 eV on average, mostly too low, and eight refractive indices were 4% too high."}, "notes": ["Each transition is smeared by 0.1 eV, which limits how well an onset is placed.", "The onsets share the error of HSE06's gap. In our tests on nine compounds of Pd, Pt or Ir without moments, none an oxide, fluoride or chloride, HSE06 missed the measured gap by 0.3 eV on average, either way.", "The remaining notes are on the crystal's structure and ground state.", "Without spin–orbit coupling, the gap in r²SCAN of a compound of Pb, Bi or Po can be far wider than the real one, as it is in PbTe and Bi₂Te₃."], "values": {"refractive_index_at_long_wavelengths": 4.43, "electronic_permittivity": 19.6, "refractive_index_at_589_nm": 5.01, "refractive_index_at_589_nm_by_polarisation": {"across c": 4.9, "along c": 5.21}, "birefringence_at_long_wavelengths": 0.04, "birefringence_at_589_nm": 0.317, "abbe_number": null, "onset_of_direct_absorption_at_1_per_μm_eV": 1.01, "onset_above_band_gap_eV": 0.47, "onset_of_direct_absorption_at_10_per_μm_eV": 1.39, "direct_absorption_at_589_nm_per_μm": 44, "efficiency_of_an_ideal_solar_cell_0.5_μm_thick_by_direct_absorption_percent": 12.2}, "structure": {"cell": {"a": 6.312, "c": 12.596}, "sites": [["Hf", "8c", 0, 0, 0.2441], ["Pd", "8d", 0.2341, 0.25, 0.125], ["Al", "4a", 0, 0, 0], ["Bi", "4b", 0, 0, 0.5]], "relaxed_in": "r²SCAN", "starting_structure": "a calculated one from the Open Quantum Materials Database"}, "ground_state": {"method": "r²SCAN", "program": "dft", "energy_above_hull_meV_per_atom": 16, "magnetic_order": "none"}, "notes_on_the_results": {"notes": ["Every transition is moved up by 0.08 eV, which without the coupling would make the least direct gap 0.55 eV, as in HSE06. The coupling leaves r²SCAN's least direct gap as it is. It narrows r²SCAN's band gap by 0.01 eV, and the same change turns the 0.55 eV in HSE06 into 0.54 eV.", "Direct absorption that is under 1 per μm, but can still matter in a thick piece, begins at the least direct gap of 0.55 eV.", "The polarisations' onsets lie close together: their spread, from where one reaches 1 per μm to where all do, is 0.05 eV.", "Up to 8 eV, the mean ε₂, smoothed, has a peak of 25 at 2.5 eV.", "Light of 589 nm lies above the direct gap, so the index there is the real part of a complex one, which we haven't tested and which can change fast with the wavelength. The mean index doesn't rise from 656 nm to 486, where it is 5.11 and 4.48, so it has no Abbe number.", "Sunlight (AM1.5G) offers 65.3 mA/cm² above the band gap of 0.54 eV, of which a film 500 nm thick on a mirror, with no reflection at its front, absorbs 48.8. With only the radiative loss of a perfect absorber with that gap, a film's efficiency would be 12.2%.", "Without the coupling, by the same functional and shift, absorption would reach 1 per μm at 1.03 eV, which is 0.48 eV above its band gap of 0.55 eV; at 589 nm the absorption would be 42 per μm and the index 5.15; a film's efficiency would be 12.4%."]}, "run_times": {"this_property": ["r²SCAN single point (12 atoms, 36 k-points): 10 s on 4 vCPUs (AMD EPYC).", "HSE06 single point with band energies (12 atoms, 75 k-points, bands at 6 k-points): 2.2 min on 16 vCPUs (AMD EPYC).", "r²SCAN+SOC single point with band energies (12 atoms, 75 k-points, with a search for the band edges over many further k-points): 39 s on 16 vCPUs (AMD EPYC).", "r²SCAN+SOC ground state and band symmetries (12 atoms, 4×4×4 k-mesh): 81 s on 16 vCPUs (AMD EPYC).", "r²SCAN+SOC single point with independent-particle optics (12 atoms, 147 k-points, 3,969-point k-mesh for the optics, 178 empty bands): 46 min on 32 vCPUs (AMD EPYC).", "r²SCAN single point with independent-particle optics (12 atoms, 147 k-points, 3,969-point k-mesh for the optics, 89 empty bands): 6.1 min on 16 vCPUs (AMD EPYC).", "r²SCAN single point with independent-particle optics (12 atoms, 147 k-points, 89 empty bands): 15 min on 4 vCPUs (AMD EPYC).", "Together these used 28 vCPU-hours."]}}